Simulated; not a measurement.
{"material": "amorphous Zr₀.₉Sn₀.₁O₂ on 4H-SiC", "family": "amorphous insulators on GaN and silicon carbide", "design": {"channel": "4H-SiC", "host": "Zr", "guest": "Sn", "share": 0.1, "nitrogen": 0}, "what": "one cell of amorphous Zr₀.₉Sn₀.₁O₂", "formula": "Sn3Zr30O66", "method": "Quenched from the melt with the learned potential PET-MAD, which also gave the vibrations, and relaxed with its cell in r²SCAN (our DFT code). The gap with vibrations is from one snapshot, so its difference from the gap at rest is noisy. A gap is at Γ. It passes over one filled level for every 20 anions, and up to as many empty ones that are spread over fewer than ten atoms. The optical permittivity is from r²SCAN in VASP.", "check_against_measurements": {"summary": "Barriers for holes were compared with 18 photoemission values from three groups, mostly of simple oxides on GaN. A change of insulator within one group's values was 0.63 eV off, against 1.03 eV for predicting no change, but among the metal oxides alone it was hardly better than predicting no change. Barriers for electrons failed the same check (1.6 eV off, no better than no change), and oxynitrides, the interface's own dipole and the other properties are unchecked.", "properties": {"barrier for holes": {"bar": "missed, with an error in a change of 0.63 eV, where 0.5 was allowed and predicting no change gives 1.03", "least_change_taken_as_resolved": "0.65 eV"}}, "failed": {"barrier for electrons": "an error in a change of 1.63 eV, against a bar of 0.50 and 1.60 for predicting no change"}}, "known_limit": "Against 12 measured cases on GaN and SiC, ten of this method's conduction edges were within about 0.8 eV, as often high as low. MgO's was about 3 eV too low, and that of an oxide of Al and Ti 1.5 eV too high. So a change in the barrier for electrons between insulators was no better than predicting none.", "caveats": ["By our own rule, a cell is partly crystallised if its cations' strongest Bragg peak is over half a perfect crystal's. Glassy ones have 0.15 to 0.4 of it, and some lie between.", "The hybrid's gaps of these glasses can miss those of real films by about 2 eV either way. Silica's is 9.9 eV against a measured 8.9 (Afanas'ev and Stesmans, 2000), and MgO's barriers on GaN are 2.3 eV for holes and 0.1 for electrons, against a measured 1.2 and 2.8 (Supardan and colleagues, 2019)."], "quench_ps": 14.1, "partly_crystallised": false, "density_g_cm3": 5.313, "optical_permittivity_zz": 4.441, "gap_ev": {"r2scan": 3.931, "hse06": 4.99, "dielectric_dependent_pbe0": 5.509, "dielectric_dependent_pbe0_with_vibrations": 5.268}, "cations": {"Sn": {"anions_around": 5.333, "median_bond_angstrom": 2.013}, "Zr": {"anions_around": 6.633, "median_bond_angstrom": 2.124}}, "largest_force_left_ev_angstrom": 0.032, "structure_from_learned_potential": {"lattice_angstrom": [[10.911, 0.0, 0.0], [0.0, 10.911, 0.0], [0.0, 0.0, 10.911]], "sites_fractional": [["O", 0.7382, 0.3831, 0.8191], ["Zr", 0.9432, 0.7513, 0.6627], ["Zr", 0.6404, 0.0742, 0.0685], ["Zr", 0.8955, 0.3434, 0.4162], ["O", 0.7456, 0.9461, 0.1556], ["O", 0.1724, 0.9101, 0.4743], ["O", 0.0604, 0.9661, 0.2743], ["Zr", 0.1937, 0.5922, 0.1171], ["Zr", 0.183, 0.4677, 0.836], ["Zr", 0.5391, 0.5804, 0.1853], ["O", 0.3168, 0.849, 0.2749], ["O", 0.0724, 0.3942, 0.4594], ["Zr", 0.8657, 0.0049, 0.8774], ["Zr", 0.4434, 0.6056, 0.8385], ["O", 0.8104, 0.6116, 0.6985], ["O", 0.8218, 0.1254, 0.0236], ["O", 0.8119, 0.511, 0.0086], ["O", 0.8736, 0.3393, 0.6099], ["Zr", 0.4461, 0.8134, 0.4044], ["O", 0.3689, 0.6421, 0.1457], ["Zr", 0.657, 0.6956, 0.6177], ["Sn", 0.5205, 0.9069, 0.8543], ["O", 0.8934, 0.4722, 0.2955], ["O", 0.0024, 0.3799, 0.8523], ["O", 0.6309, 0.399, 0.1671], ["O", 0.0806, 0.6839, 0.529], ["O", 0.3922, 0.2729, 0.1577], ["O", 0.849, 0.7479, 0.4782], ["O", 0.7579, 0.8504, 0.6741], ["Zr", 0.1569, 0.0605, 0.9831], ["O", 0.3953, 0.8705, 0.5867], ["O", 0.1708, 0.3346, 0.6963], ["Zr", 0.7775, 0.9667, 0.5347], ["O", 0.8299, 0.138, 0.7385], ["O", 0.2435, 0.6285, 0.9244], ["O", 0.5517, 0.6432, 0.4768], ["O", 0.5098, 0.277, 0.6803], ["Zr", 0.9184, 0.06, 0.192], ["O", 0.2683, 0.0298, 0.1345], ["O", 0.209, 0.4525, 0.2531], ["O", 0.9279, 0.8256, 0.8387], ["O", 0.2428, 0.9085, 0.9206], ["Zr", 0.4627, 0.0873, 0.5636], ["O", 0.2648, 0.2035, 0.9349], ["O", 0.6331, 0.868, 0.457], ["O", 0.3101, 0.6785, 0.4426], ["Zr", 0.1279, 0.0075, 0.6302], ["O", 0.4894, 0.472, 0.3293], ["O", 0.6239, 0.1492, 0.2316], ["Sn", 0.6638, 0.396, 0.9889], ["O", 0.9006, 0.7738, 0.2303], ["O", 0.1318, 0.8332, 0.7205], ["Zr", 0.4973, 0.4567, 0.5228], ["O", 0.3015, 0.6066, 0.7089], ["O", 0.6559, 0.1083, 0.5639], ["O", 0.6683, 0.366, 0.496], ["O", 0.8947, 0.1998, 0.3132], ["O", 0.2819, 0.1201, 0.6052], ["O", 0.2118, 0.2026, 0.3367], ["Zr", 0.7238, 0.8188, 0.285], ["O", 0.1786, 0.4239, 0.0226], ["O", 0.8478, 0.9587, 0.3631], ["O", 0.4824, 0.9858, 0.0237], ["O", 0.5476, 0.538, 0.9878], ["O", 0.4362, 0.2533, 0.4564], ["Zr", 0.2382, 0.0153, 0.3166], ["Zr", 0.5176, 0.2852, 0.2817], ["Zr", 0.2233, 0.278, 0.5128], ["Zr", 0.0968, 0.7739, 0.9197], ["O", 0.0566, 0.0822, 0.8025], ["Zr", 0.6997, 0.2722, 0.6597], ["O", 0.3062, 0.4444, 0.5095], ["O", 0.3726, 0.4177, 0.8473], ["Zr", 0.1712, 0.5485, 0.4125], ["O", 0.9975, 0.9593, 0.0133], ["Zr", 0.3478, 0.8486, 0.0901], ["O", 0.9614, 0.9302, 0.5815], ["Zr", 0.8944, 0.6005, 0.1685], ["O", 0.4498, 0.7642, 0.9493], ["O", 0.4193, 0.0129, 0.4004], ["Zr", 0.2582, 0.7487, 0.6071], ["O", 0.1743, 0.7813, 0.0919], ["O", 0.5409, 0.7795, 0.2416], ["O", 0.7152, 0.6433, 0.2015], ["O", 0.5552, 0.5372, 0.688], ["O", 0.5419, 0.7572, 0.7472], ["O", 0.0367, 0.6116, 0.7862], ["Zr", 0.2129, 0.2908, 0.1536], ["O", 0.4637, 0.0552, 0.7632], ["O", 0.5744, 0.235, 0.9543], ["O", 0.0556, 0.166, 0.5591], ["Zr", 0.4217, 0.237, 0.8474], ["Zr", 0.9967, 0.2484, 0.719], ["Sn", 0.8811, 0.515, 0.8388], ["O", 0.0692, 0.174, 0.1154], ["O", 0.0834, 0.652, 0.2827], ["O", 0.6886, 0.9635, 0.8992], ["O", 0.017, 0.6272, 0.0294], ["Zr", 0.0063, 0.815, 0.3825]]}, "structure_after_r2scan": {"lattice_angstrom": [[11.155, -0.103, -0.055], [-0.103, 10.807, 0.021], [-0.055, 0.021, 10.758]], "sites_fractional": [["O", 0.746, 0.3782, 0.8203], ["Zr", 0.9469, 0.7421, 0.6601], ["Zr", 0.6443, 0.0704, 0.0733], ["Zr", 0.9231, 0.3258, 0.4083], ["O", 0.7446, 0.9435, 0.1646], ["O", 0.1785, 0.9118, 0.4766], ["O", 0.0649, 0.9628, 0.2755], ["Zr", 0.1942, 0.5908, 0.114], ["Zr", 0.1852, 0.464, 0.8341], ["Zr", 0.5396, 0.5853, 0.1814], ["O", 0.3277, 0.8522, 0.2705], ["O", 0.0837, 0.3968, 0.4566], ["Zr", 0.8586, 0.993, 0.8678], ["Zr", 0.4551, 0.6024, 0.8284], ["O", 0.8111, 0.6146, 0.7176], ["O", 0.8209, 0.1167, 0.018], ["O", 0.8107, 0.5042, 0.0201], ["O", 0.8634, 0.3295, 0.59], ["Zr", 0.4532, 0.8199, 0.4062], ["O", 0.3683, 0.6443, 0.137], ["Zr", 0.6721, 0.7008, 0.6166], ["Sn", 0.5204, 0.9058, 0.8525], ["O", 0.894, 0.4598, 0.295], ["O", 0.0012, 0.3772, 0.8507], ["O", 0.6227, 0.402, 0.1678], ["O", 0.0829, 0.6868, 0.5246], ["O", 0.3932, 0.272, 0.1645], ["O", 0.8392, 0.7277, 0.4887], ["O", 0.7692, 0.8625, 0.6803], ["Zr", 0.1485, 0.0644, 0.9786], ["O", 0.3995, 0.8772, 0.5947], ["O", 0.1618, 0.3329, 0.693], ["Zr", 0.7802, 0.9852, 0.5459], ["O", 0.8316, 0.12, 0.7178], ["O", 0.2281, 0.6304, 0.9219], ["O", 0.5517, 0.6554, 0.4811], ["O", 0.5045, 0.2722, 0.6888], ["Zr", 0.921, 0.0463, 0.1841], ["O", 0.2641, 0.0326, 0.1312], ["O", 0.2161, 0.4528, 0.2527], ["O", 0.9312, 0.8188, 0.8369], ["O", 0.2359, 0.9128, 0.9197], ["Zr", 0.4572, 0.0924, 0.5716], ["O", 0.2634, 0.2058, 0.9373], ["O", 0.64, 0.8758, 0.4663], ["O", 0.3139, 0.6856, 0.4439], ["Zr", 0.1221, 0.0113, 0.6292], ["O", 0.4819, 0.4814, 0.3256], ["O", 0.6182, 0.1508, 0.234], ["Sn", 0.6653, 0.3959, 0.9889], ["O", 0.9012, 0.7764, 0.237], ["O", 0.1327, 0.8353, 0.7196], ["Zr", 0.4867, 0.4753, 0.5187], ["O", 0.3117, 0.6137, 0.7072], ["O", 0.6456, 0.1167, 0.5634], ["O", 0.6385, 0.3723, 0.4946], ["O", 0.8956, 0.1868, 0.2994], ["O", 0.2769, 0.1204, 0.611], ["O", 0.2079, 0.2003, 0.337], ["Zr", 0.7278, 0.8129, 0.2989], ["O", 0.1781, 0.4209, 0.0206], ["O", 0.8521, 0.9538, 0.3736], ["O", 0.4854, 0.9818, 0.0264], ["O", 0.5555, 0.5422, 0.9827], ["O", 0.4229, 0.2569, 0.4598], ["Zr", 0.2439, 0.0132, 0.3154], ["Zr", 0.5199, 0.2883, 0.2888], ["Zr", 0.2286, 0.2799, 0.5129], ["Zr", 0.0973, 0.7724, 0.9168], ["O", 0.0514, 0.0863, 0.7984], ["Zr", 0.6862, 0.2863, 0.6512], ["O", 0.3035, 0.4512, 0.5148], ["O", 0.3717, 0.4186, 0.847], ["Zr", 0.1753, 0.5551, 0.4094], ["O", 0.9936, 0.9564, 0.0103], ["Zr", 0.3412, 0.8508, 0.0816], ["O", 0.9662, 0.9213, 0.5717], ["Zr", 0.8956, 0.599, 0.1772], ["O", 0.4358, 0.7641, 0.9348], ["O", 0.42, 0.0166, 0.4031], ["Zr", 0.261, 0.7584, 0.6083], ["O", 0.1701, 0.7795, 0.0935], ["O", 0.5478, 0.7757, 0.2489], ["O", 0.719, 0.6388, 0.2119], ["O", 0.5638, 0.5358, 0.6874], ["O", 0.5588, 0.7599, 0.7465], ["O", 0.0401, 0.6068, 0.7763], ["Zr", 0.2181, 0.2873, 0.1535], ["O", 0.4587, 0.0558, 0.7709], ["O", 0.5752, 0.2338, 0.9606], ["O", 0.0496, 0.168, 0.5506], ["Zr", 0.4224, 0.2356, 0.8573], ["Zr", 0.9868, 0.2503, 0.7123], ["Sn", 0.8927, 0.5208, 0.858], ["O", 0.0702, 0.1727, 0.1124], ["O", 0.0795, 0.6445, 0.2757], ["O", 0.6854, 0.9576, 0.9016], ["O", 0.0053, 0.6204, 0.0209], ["Zr", 0.005, 0.8236, 0.3891]]}, "run_times": ["r²SCAN and HSE06 on the channel's crystal in our DFT code (8 atoms): 8 s on 16 vCPUs (Intel Xeon).", "melt, quench and vibrations of the glass with PET-MAD, 6 runs (99 atoms): 1,696 to 2,419 s each on 4 vCPUs (AMD EPYC).", "r²SCAN relaxation of the glass in our DFT code, 6 runs (99 atoms): 115 to 508 s each on 16 vCPUs (AMD EPYC, Intel Xeon).", "levels of the glass in our DFT code, once with HSE06 and twice with dielectric-dependent PBE0, 6 runs (99 atoms): 220 to 436 s each on 16 vCPUs (AMD EPYC, Intel Xeon).", "melt and quench of the insulator on the channel with PET-MAD, 10 runs (273 atoms): 1,148 to 1,526 s each on 16 vCPUs (AMD EPYC).", "r²SCAN relaxation of the stack in our DFT code, 10 runs (369 atoms): 301 to 759 s each on 16 vCPUs (Intel Xeon)."]}